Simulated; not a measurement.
{"formula": "Na3Zn2O4", "space_group": "Pnnm", "property": "band gap", "method": {"name": "HSE06, without phonons or spin–orbit coupling", "program": "dft", "known_error": "In our tests HSE06 and r²SCAN disagreed on which magnets are half-metals, as on Co₂MnSi and Co₂FeSi, and we have no test of one spin's gap against measurement."}, "notes": ["HSE06 exaggerates a metal's splitting of the spins, and can make a half-metal of one that really has no such gap, or no moments.", "The calculation keeps the crystal's symmetry, so it could miss a gap that needs orbitals or charges to order, or atoms to pair."], "caution": "The crystal's structure or ground state is in some doubt; see the notes after the results.", "values": {"band_gap_eV": 0.0, "gap_of_one_spin_eV": 4.21, "sizes_of_the_largest_moments_within_atomic_spheres_μB": {"O": 0.33}}, "structure": {"cell": {"a": 5.492, "b": 12.97, "c": 3.11}, "sites": [["Na", "2a", 0, 0, 0], ["Na", "4g", 0.1961, 0.1946, 0], ["Zn", "4g", 0.1222, 0.4091, 0], ["O", "4g", 0.2224, 0.5587, 0], ["O", "4g", 0.2565, 0.8364, 0]], "relaxed_in": "r²SCAN", "starting_structure": "a calculated one from the Alexandria database"}, "ground_state": {"method": "r²SCAN", "program": "dft", "energy_above_hull_meV_per_atom": 62, "band_gap_eV": 0.0, "magnetic_order": "ferromagnetic", "kind_of_order_is_decided_in_this_method": false}, "notes_on_the_results": {"notes": ["It is a half-metal in HSE06: the majority spin has a gap of 4.21 eV, with the Fermi level about 0.6 eV above the gap's lower edge.", "In r²SCAN it isn't a half-metal.", "The remaining notes are on the crystal's structure and ground state.", "The magnetic order is undecided, since the lowest states are too close to rank with confidence. DFT often gives a metal weak moments that the real one lacks, so this one's may not be real.", "The crystal's carriers and moments are those of holes in its anions' p bands. A functional without exact exchange spreads such holes too far, and so can a hybrid on the same symmetric structure. A real crystal would probably trap them, on single anions or in bonds between two, and not be a magnetic metal."]}, "run_times": {"this_property": ["HSE06 single point with band energies (18 atoms, 135 k-points, bands at 12 k-points, spin-polarised): 95 s on 16 vCPUs (AMD EPYC)."]}}